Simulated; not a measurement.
{"formula": "Ba5(BO3)3F", "space_group": "Pnma", "property": "relaxed structure and ground state", "method": {"name": "r²SCANh", "program": "dft", "in_general": "The crystal is relaxed with density functional theory in a plane-wave PAW code, using r²SCANh, a hybrid of r²SCAN with a tenth of exact exchange, with spin. DFT starts from a learned potential's guess (PET-MAD or PET-OMat) where that lies near the starting structure, and from the starting structure too where the guess goes far. A few collinear magnetic orders are tried wherever a moment survives, and the relaxation keeps the starting symmetry unless such an order lowers it. All this is at 0 K, for perfectly ordered crystals, without zero-point energy, spin–orbit coupling, a Hubbard U or long-range dispersion forces. Here r²SCAN relaxes each crystal first and searches its magnetic orders. r²SCANh then relaxes it again on a coarser k-mesh, and its energy is corrected to the usual mesh by the change that r²SCAN shows between the two. That leaves an error of about 2 meV per atom in an insulator, and up to 20 in a metal. Where both functionals give a crystal no moments and a gap of over 0.15 eV, and r²SCAN shows that the coarser mesh displaces its structure, that is corrected in the same way."}, "values": {"volume_Å3_per_atom": 16.14, "density_g_per_cm3": 5.04, "formation_energy_eV_per_atom": -3.157, "band_gap_eV": 5.45, "least_direct_gap_eV": 5.45, "magnetic_order": "none"}, "structure": {"cell": {"a": 7.624, "b": 14.817, "c": 10.289}, "sites": [["Ba", "4c", 0.2126, 0.25, 0.0209], ["Ba", "8d", 0.0258, 0.6104, 0.2527], ["Ba", "8d", 0.2469, 0.1195, 0.374], ["B", "4c", 0.2213, 0.25, 0.6145], ["B", "8d", 0.1986, 0.0403, 0.0602], ["O", "4c", 0.0673, 0.25, 0.5454], ["O", "4c", 0.2194, 0.25, 0.7492], ["O", "4c", 0.38, 0.25, 0.5508], ["O", "8d", 0.0927, 0.0893, 0.143], ["O", "8d", 0.2215, 0.0374, 0.6048], ["O", "8d", 0.2249, 0.068, 0.9333], ["F", "4c", 0.395, 0.25, 0.2356]], "relaxed_in": "r²SCANh", "starting_structure": "a measured one from the Crystallography Open Database", "before_relaxation": {"space_group": "Pnma", "cell": {"a": 7.608, "b": 14.83, "c": 10.287}, "sites": [["Ba", "4c", 0.2123, 0.25, 0.0207], ["Ba", "8d", 0.0262, 0.6101, 0.2517], ["Ba", "8d", 0.2441, 0.1195, 0.3737], ["B", "4c", 0.2194, 0.25, 0.6147], ["B", "8d", 0.1996, 0.0407, 0.0597], ["O", "4c", 0.0654, 0.25, 0.5461], ["O", "4c", 0.2187, 0.25, 0.7494], ["O", "4c", 0.3794, 0.25, 0.5507], ["O", "8d", 0.0919, 0.0884, 0.1428], ["O", "8d", 0.2193, 0.0373, 0.6052], ["O", "8d", 0.2265, 0.0685, 0.9336], ["F", "4c", 0.3984, 0.25, 0.2351]]}}, "measured": ["Measured at an unlisted temperature: a = 7.608 Å, b = 14.830 Å and c = 10.287 Å (Rashchenko et al., Journal of Applied Crystallography, 2013; COD 2300387). The relaxed volume is 0.1% larger. In the measured cell, the relaxed fractional coordinates put every atom within 0.03 Å of its measured place."], "notes_on_the_results": {"notes": ["Relaxed Ba₅(BO₃)₃F: space group Pnma, 72 atoms in the primitive cell, 16.14 Å³ per atom, 5.04 g/cm³", "Neighbours: Ba1 has 1 F at 2.61 Å and 7 O at 2.64 to 2.84 Å [1 more F at 3.48 Å]. Ba2 has 9 O at 2.62 to 3.21 Å. Ba3 has 2 F at 2.65 and 3.49 Å and 6 O at 2.68 to 2.95 Å [1 more O at 3.62 Å]. B1 and B2 have 3 O at 1.37 to 1.39 Å. O1, O2 and O3 have 1 B at 1.37 to 1.39 Å and 5 Ba at 2.64 to 3.02 Å. O4 has 1 B at 1.38 Å and 4 Ba (3 at 2.68 to 2.84 and 1 at 3.21 Å). O5 has 1 B at 1.38 Å and 3 Ba (1 at 2.62 and 2 at 2.68 Å). O6 has 1 B at 1.38 Å and 4 Ba at 2.73 to 2.85 Å. F has 6 Ba (3 at 2.61 to 2.65 and 3 at 3.48 to 3.49 Å). The shortest Ba–B distance is 3.07 Å and Ba–Ba 3.81 Å.", "Formation energy: −3.157 eV per atom, from bcc Ba (space group Im-3m), α-rhombohedral B (space group R-3m), O₂ molecules and F₂ molecules.", "Magnetism: no moments.", "r²SCAN had relaxed the crystal to 16.21 Å³ per atom.", "Band gap (r²SCANh): 5.45 eV, direct, at Γ. On this structure r²SCAN's gap is 4.63 eV, and direct."]}, "run_times": {"this_calculation": ["The learned potential PET-MAD, first guess at the structure, which DFT may not use (72 atoms): 19 s on 4 vCPUs (AMD EPYC).", "r²SCAN single point, 3 runs (72 atoms): from 17 s (36 k-points) to 31 s (12 k-points, spin-polarised) on 16 vCPUs (AMD EPYC), summing to 78 s.", "r²SCAN single point (72 atoms, 4 k-points): 18 s on 4 vCPUs (AMD EPYC).", "r²SCAN relaxation (72 atoms, 12 k-points, 5 steps): 22 s on 16 vCPUs (AMD EPYC).", "r²SCANh relaxation (72 atoms, 4 k-points, 5 steps): 2.1 min on 32 vCPUs (Intel Xeon).", "r²SCAN single point with band energies, 2 runs (72 atoms, 12 k-points): 12 s (bands at 4 k-points) and 34 s (bands at 28 k-points) on 16 vCPUs (AMD EPYC).", "r²SCANh single point (72 atoms, 4 k-points): 27 s on 32 vCPUs (Intel Xeon).", "Together these used 2.0 vCPU-hours."]}}